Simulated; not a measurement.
{"step": "SiHCl2* → SiHCl* + Cl*", "face": "Mo(321)", "about": "Part of a network of reactions for the thermal atomic layer deposition of Mo on itself. The slab was cut from the crystal at rev-vdW-DF2's lattice (a = 3.149 Å), and is 8.2 Å thick, with its lowest 45% of atoms held. It has narrow (110) terraces, between close-packed steps. In rev-vdW-DF2's tests of this slab with Cl, CO and an adatom, a finer k-mesh than the energies' moved an energy of adsorption by up to 0.02 eV (0.9%), a wider cell (where the site was the same) by 0.010 eV (0.5%), and more held layers by 0.007 eV (0.4%), where the percentages are of those energies' mean size.", "method": "Plane-wave PAW DFT in our DFT code. rev-vdW-DF2 made the structures and vibrations, from starts that learned potentials proposed, and r²SCAN+rVV10, optB88-vdW and RPBE are single points on those structures. optB88-vdW is close kin to rev-vdW-DF2, so their agreement shows little, and RPBE has no dispersion, so it binds large fragments too weakly. A star marks what is adsorbed. Each fragment is alone in its cell on a clean face, where a film that grows is crowded and rough. Energies are electronic, with no zero-point energy unless they say so. The slab is Mo66, with its lowest 30 atoms held, in a cell of 1.11 nm² by 25 Å, with a dipole correction. Its k-mesh is 2×2 shifted for structures and 3×3 for energies, which are extrapolated from a Gaussian smearing of 0.2 eV. Each energy had a search for lower electronic states. rev-vdW-DF2's also tested for a magnet, and the other methods have spin only where it found one. Wavenumbers are with the slab held still, so by the reduced mass the stretch of a bond to one of its atoms is too low, by up to about half where that atom is much the lighter. Reactants and products are each at their lowest found, and apart, from runs that aren't among those timed here. Atoms count as bonded within 1.22 times the sum of their covalent radii plus 0.1 Å, and hollows of different stacking aren't told apart.", "search": "The learned potential PET-MAD began 18 scans and 40 guesses with the bonds half made, and refined the lowest, which it also tried at 24 other places. Another learned potential climbed from 32 copies of the lowest tops. DFT tried 2 of the lowest paths, and a lower one may exist. Moves between sites and conformers are taken to be faster than the step. One calculator jumped between all these structures, which is the likely cause of any warning on its trajectory's energy.", "known_errors": ["Against 15 barriers of small molecules on Ru, Rh, Ir and NiAl, derived from measurements (three are those of functionals that match molecular beams, one of them RPBE), the mean absolute error was 0.41 eV (46% of the mean size) in rev-vdW-DF2, 0.50 (55%) in r²SCAN+rVV10, 0.35 (39%) in optB88-vdW and 0.16 (18%) in RPBE. On average rev-vdW-DF2 put the 7 from the gas 0.56 eV (77%) too low, the 5 splittings on the surface 0.29 eV (31%) too low and the 3 recombinations 0.28 eV (22%) too high. In rev-vdW-DF2, 29 differences between them of over 0.2 eV (0.87 on average) were 58% off, and 86% had the right sign. So rev-vdW-DF2 missed our pass mark (0.2 eV and 25%, with differences under 50% off and 85% right in sign). RPBE met it. Trends between faces are barely tested. No measured case had a halogen, a precursor or a large ligand, or was on Mo or a silicide.", "A random 162 steps were searched again on PET-MAD alone, about three times as hard and from another seed. In rev-vdW-DF2 its top was over 0.1 eV lower (about 14% of a typical barrier) in 24, and that much higher in 11. Only 10 of the lower ones were converged saddles that lead to the products, and those were at most 0.5 eV lower.", "As a test of the program alone, VASP made r²SCAN+rVV10 single points on the same structures for 1099 steps of smaller fragments without spin. Its barriers differed from our DFT code's by a mean 0.004 eV (0.6% of their mean size), and by at most 0.03."], "outcome": "The top is a saddle that was converged on DFT's forces, with a negative curvature along its mode. DFT relaxations from its two sides gave the structures before and after it. Those could stop at 0.05 eV/Å, so either may be a shelf and no true minimum.", "top_above_the_reactants_eV": {"rev-vdW-DF2": 0.04, "r²SCAN+rVV10": 0.04, "optB88-vdW": 0.04, "RPBE": 0.05, "range": "0.01 eV, of values near zero (0.00 eV without RPBE)"}, "reaction_energy_eV": {"rev-vdW-DF2": -1.05, "r²SCAN+rVV10": -1.17, "optB88-vdW": -1.08, "RPBE": -1.23, "range": "0.18 eV, 16% of their mean size (0.12 eV without RPBE)", "signs": "agree"}, "rates": {"about": "By transition-state theory, at kT/h over the highest in free energy of the top and the two sides, with no tunnelling, diffusion or count of equivalent paths. Where two fragments meet, a constant is per site, and is to be multiplied by both coverages. The adsorbate's atoms vibrate harmonically on a rigid slab, with imaginary modes and those under 50 cm⁻¹ raised to that, which understates the entropy of what is loosely bound.", "°C": [200, 300, 400], "forward": {"rev-vdW-DF2_zero_point_change_to_the_top_eV": -0.01, "rev-vdW-DF2_prefactor_over_the_top_at_300_°C_per_s": "4.0e+12", "log10_rate_constant_per_s": {"rev-vdW-DF2": [12.3, 12.4, 12.4], "r²SCAN+rVV10": [12.3, 12.4, 12.4], "optB88-vdW": [12.3, 12.4, 12.4], "RPBE": [12.2, 12.3, 12.4], "range": [0.1, 0.1, 0.0], "range_without_RPBE": [0.0, 0.0, 0.0]}}, "backward": {"rev-vdW-DF2_zero_point_change_to_the_top_eV": -0.01, "rev-vdW-DF2_prefactor_over_the_top_at_300_°C_per_s": "2.1e+12", "log10_rate_constant_per_s": {"rev-vdW-DF2": [0.8, 2.8, 4.2], "r²SCAN+rVV10": [-0.5, 1.7, 3.3], "optB88-vdW": [0.4, 2.5, 4.0], "RPBE": [-1.3, 1.1, 2.8], "range": [2.1, 1.7, 1.4], "range_without_RPBE": [1.3, 1.1, 0.9]}}}, "in_rev-vdW-DF2": {"apart": {"SiHCl2*": "Cl to 1 Mo (×2); Si to 6 Mo; H to 1 Mo", "Cl*": "Cl to 2 Mo", "SiHCl*": "Si to 6 Mo; H to 1 Mo"}, "along_the_path": {"before": {"eV_against_the_top_on_the_structures_mesh": -0.05, "parting_Cl1–Si2_Å": 2.25, "bonded": "Cl to 1 Mo (×2); Si to 6 Mo; H to 1 Mo"}, "top": {"eV_against_the_top_on_the_structures_mesh": 0.0, "parting_Cl1–Si2_Å": 2.6, "bonded": "Cl to 1 Mo (×2); Si to 6 Mo; H to 1 Mo"}, "after": {"eV_against_the_top_on_the_structures_mesh": -1.11, "parting_Cl1–Si2_Å": 4.92, "bonded": "Cl to 2 Mo; Si to 5 Mo; H to 1 Mo; Cl to 1 Mo"}}, "at_the_top": {"bonds_to_the_slab_Å": {"Cl1–Mo(s)": [2.53], "Si2–Mo(s)": [2.42, 2.49, 2.77, 2.89, 2.9, 3.18], "H3–Mo(s)": [1.91], "Cl4–Mo(s)": [2.65]}, "own_bonds_Å": {"Cl1–Si2": 2.6, "Si2–H3": 1.66, "Si2–Cl4": 2.22}, "bader_charge_e": -1.01, "bader_charges_e": {"Cl1": -0.62, "Si2": 0.84, "H3": -0.54, "Cl4": -0.69}, "work_function_eV": {"clean": 4.45, "with_it": 4.62}, "d_band_centre_of_the_bonded_atoms_when_clean_eV": -0.2, "largest_move_of_a_slab_atom_Å": 0.14, "wavenumbers_cm-1": "117i 60 74 104 130 190 222 285 415 504 1091 1405", "structure_Å": "Cl1 0.00 0.00 1.81; Si2 0.56 -2.26 0.66; H3 2.11 -1.90 1.15; Cl4 0.05 -3.56 2.39; Mo(s) 0.49 0.31 -0.65; Mo(s) -0.47 -2.11 -1.53; Mo(s) 1.56 -4.01 -1.42; Mo(s) 2.55 -1.60 -0.68; Mo(s) -2.49 -2.88 -0.01; Mo(s) -0.38 -4.81 0.09"}}, "run_times": ["a search for a fragment's poses with the learned potential PET-MAD (70 atoms): 634 s on 16 vCPUs (Intel Xeon).", "a search for a step's saddles with the learned potential PET-MAD (70 atoms): 1,167 s on 16 vCPUs (Intel Xeon).", "rev-vdW-DF2 search for a saddle and its ends in our DFT code, with the learned potential PET-MAD choosing the steps (70 atoms): 566 s on 16 vCPUs (AMD EPYC).", "rev-vdW-DF2 relaxation of a slab in our DFT code (66 atoms): 29 s on 16 vCPUs (AMD EPYC).", "rev-vdW-DF2 single point on a slab in our DFT code, with a search for lower electronic states, 3 runs (66 to 70 atoms): 16 to 568 s each on 16 vCPUs (AMD EPYC, Intel Xeon).", "r²SCAN+rVV10 single point on a slab in our DFT code, with a search for lower electronic states, 2 runs (66 to 70 atoms): 117 to 136 s each on 16 vCPUs (AMD EPYC).", "optB88-vdW single point on a slab in our DFT code, with a search for lower electronic states, 2 runs (66 to 70 atoms): 36 to 69 s each on 16 vCPUs (AMD EPYC, Intel Xeon).", "RPBE single point on a slab in our DFT code, with a search for lower electronic states, 2 runs (66 to 70 atoms): 34 to 113 s each on 16 vCPUs (AMD EPYC, Intel Xeon).", "searches for saddles and their ends with a learned potential, and not DFT (70 atoms): 10 s on one shared H100.", "rev-vdW-DF2 force constants of an adsorbate by finite differences in our DFT code (70 atoms): 1,039 s on 16 vCPUs (Intel Xeon)."]}